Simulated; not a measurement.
{"material": "amorphous SiO₂/largely crystalline HfO₂ with an oxide layer of 75% U and 25% B", "family": "dipole layers between amorphous silica and largely crystalline hafnia", "design": {"dopant": "U", "codopant": "B", "share": 25}, "added_cations_1e14_per_cm2": {"B": 1.81, "U": 5.44}, "method": "Learned potentials made this structure. NEP89 quenched the two films, and PET-MAD relaxed them, and then, with every mass set to 25 u, melted the middle of the stack at 5000 K, held it at 3200 K for 4.5 ps, cooled it to 1400 K in 9 ps and then to 100 K, and relaxed it. r²SCAN at 500 eV (PAW, Γ point, dipole correction) then relaxed it for up to 12 steps, towards 0.12 eV/Å. Atoms tagged 0 stayed where the potentials put them, and those tagged 2 moved as one body. The undoped stacks' and crystalline oxides' values were calculated beforehand in the DFT code, with the same PAW files. A threshold shift is the vacuum step of a blank, which is the same stack with a layer of HfO₂, less this stack's.", "check_against_measurements": "This method missed its check: for six elements, differences between mean shifts were 0.32 V off, where 0.25 was allowed and predicting no change gives 0.44. That supports a large change's direction, and not its size. The other quantities are unchecked. No measured shift was compared for B. No measured shift was compared for U.", "limits": "There is no silicon channel, gate metal or fixed charge, and the layer was put at the interface by hand. The potentials have no explicit long-range electrostatics. PET-MAD's energies favour large dipoles more than r²SCAN's do, so it probably exaggerates differences between layers. The slab's free faces can set its gap. The melt's height is fixed by an assumed volume for each oxide, which the added thickness mostly repeats.", "note": "This is one small glass. Its step scatters from glass to glass by 0.6 to 1.2 V, depending on the layer, so only the mean of many is a prediction. A state's shares are as the DFT code divides it among the atoms, and another division would give other shares.", "zero_of_the_shifts": "The blank only adds HfO₂ to HfO₂, which should shift nothing, yet its vacuum step lies 0.26 ± 0.05 V from that of the stack with no layer, for an unknown cause. So the zero of these shifts is unsure by about that much, and those from the blank were mostly more negative than the measured ones.", "threshold_shift_of_all_cells_V": {"mean": -0.336, "standard_error": 0.064, "cells": 117, "mean_from_the_stack_with_no_layer": -0.076}, "r2SCAN": {"vacuum_step_hafnia_less_silica_eV": -1.087, "slab_gap_eV": 1.381, "highest_filled_state_shares": {"Si": 0.0, "O": 0.92, "Hf": 0.06, "U": 0.01, "B": 0.01}, "lowest_empty_state_shares": {"Si": 0.0, "O": 0.1, "Hf": 0.0, "U": 0.9, "B": 0.0}, "threshold_shift_V": -1.055, "largest_force_left_eV_per_angstrom": 0.076, "dopants": {"B": {"effective_coordination_number": 2.97, "oxygen_bond_angstrom": 1.367, "share_of_its_oxygens_on_Si": 0.17, "share_of_its_oxygens_on_Hf": 0.33}, "U": {"effective_coordination_number": 4.18, "oxygen_bond_angstrom": 1.998, "share_of_its_oxygens_on_Si": 0.24, "share_of_its_oxygens_on_Hf": 0.36}}, "Si_O_Si_bridges": 42, "oxygens_on_one_Si": 12, "O_O_bonds": 0}, "structure_from_the_learned_potentials": {"cell_angstrom": [10.5, 10.5, 30.0], "elements": "Si Si O O O Si O Si Si O O Si O O Si O O O O O O Si O O Si Si Si Si O O O Si O O O O Si O Si O O O O O Si O O O Si O O Si O Si O O Si O O O Si O Si O O O O O Si O Si O Hf O Hf O O O O O O O O O Hf Hf Hf Hf O O O O O O O Hf Hf Hf O O O O O Hf Hf O O O O Hf O Hf O O O Hf O Hf Hf O Hf O O Hf O O O O Hf Hf Hf O Hf O O O O O Hf O Hf O O O U O O U O U O U O U O O O O O O O O O O B O O O O B O O U", "tags": "11010011101110000100101101000010011000100000001101111100010111110011101111111111112121212122211211222122222122221212212212121221212111212111122211111111111111111111111111111", "positions_angstrom": [[8.992, 5.578, 12.363], [5.646, 7.472, 9.422], [6.332, 1.3, 5.137], [5.924, 3.497, 10.412], [5.314, 8.679, 8.344], [4.929, 1.329, 5.991], [4.368, 1.805, 11.808], [7.53, 3.796, 10.425], [3.375, 8.685, 13.497], [9.841, 3.925, 6.864], [8.277, 2.513, 11.105], [7.999, 1.117, 11.872], [0.98, 3.622, 11.351], [1.359, 10.039, 5.384], [8.41, 9.022, 7.331], [3.289, 8.158, 5.564], [5.456, 6.79, 6.36], [7.875, 5.186, 11.238], [3.045, 9.826, 7.577], [9.927, 9.384, 6.902], [4.45, 6.522, 9.944], [8.284, 3.799, 7.326], [1.992, 1.16, 10.746], [3.734, 9.064, 15.078], [10.483, 0.13, 6.029], [6.17, 1.764, 17.166], [7.74, 1.018, 5.911], [6.879, 6.454, 7.055], [4.402, 2.863, 6.071], [0.426, 1.409, 6.899], [8.882, 8.831, 17.126], [3.821, 6.833, 6.343], [3.861, 0.31, 5.3], [4.45, 4.547, 12.229], [9.885, 4.237, 15.401], [8.003, 7.577, 6.726], [0.567, 2.962, 7.29], [3.082, 6.84, 7.821], [1.647, 2.679, 10.205], [7.867, 2.301, 6.898], [8.279, 9.181, 8.923], [9.19, 0.723, 5.158], [6.716, 6.516, 8.674], [3.444, 5.372, 5.717], [4.472, 10.071, 8.35], [1.948, 3.514, 6.716], [8.462, 10.056, 20.831], [4.174, 10.467, 9.885], [2.856, 9.693, 5.946], [9.041, 4.192, 13.18], [9.232, 0.228, 12.513], [3.338, 5.781, 9.018], [7.26, 0.147, 10.804], [3.759, 5.679, 13.204], [8.104, 3.951, 8.918], [0.556, 2.949, 8.908], [3.469, 4.04, 6.666], [7.312, 9.379, 14.988], [7.447, 10.14, 6.693], [10.089, 0.723, 16.64], [4.501, 3.304, 11.177], [3.524, 9.896, 12.395], [1.337, 5.206, 11.386], [10.405, 5.97, 11.557], [3.98, 4.497, 8.171], [5.157, 0.792, 7.524], [2.017, 5.64, 9.956], [7.142, 1.32, 13.242], [3.48, 0.55, 11.237], [7.414, 4.981, 6.63], [7.64, 9.142, 10.393], [8.742, 8.403, 11.281], [7.426, 6.696, 20.711], [7.094, 5.954, 15.364], [2.118, 9.288, 19.416], [1.086, 2.637, 19.079], [5.795, 0.331, 20.505], [3.972, 8.282, 18.975], [0.558, 7.939, 19.186], [5.699, 7.529, 16.783], [4.279, 5.071, 18.009], [9.401, 2.347, 21.1], [2.386, 9.605, 24.854], [5.887, 7.982, 21.256], [2.384, 2.921, 23.329], [4.504, 9.1, 17.039], [5.883, 8.169, 23.334], [9.224, 9.111, 19.325], [4.134, 6.766, 22.848], [0.919, 8.865, 11.163], [9.386, 9.601, 24.859], [7.634, 9.288, 23.042], [2.383, 1.544, 24.801], [5.357, 0.347, 17.266], [5.524, 5.648, 20.47], [4.136, 0.255, 24.426], [0.694, 6.611, 20.678], [5.931, 4.079, 19.317], [2.384, 6.795, 24.804], [0.634, 9.288, 23.039], [0.637, 6.767, 22.848], [1.056, 7.85, 16.368], [0.634, 4.038, 23.036], [5.884, 2.921, 23.329], [7.635, 0.254, 24.427], [2.382, 4.353, 24.855], [7.633, 6.768, 22.848], [2.386, 2.763, 21.28], [4.133, 1.517, 22.845], [7.635, 5.504, 24.428], [0.637, 1.516, 22.843], [9.385, 2.92, 23.328], [9.361, 7.567, 21.14], [5.886, 4.349, 24.858], [0.413, 10.394, 19.652], [4.134, 5.505, 24.43], [7.636, 1.516, 22.844], [4.165, 7.092, 20.626], [0.635, 5.504, 24.427], [9.385, 6.791, 24.802], [0.756, 1.582, 20.729], [4.135, 4.039, 23.041], [2.592, 2.601, 17.072], [9.385, 8.17, 23.333], [2.352, 8.053, 21.175], [4.138, 9.291, 23.037], [9.384, 1.54, 24.797], [6.322, 8.235, 10.646], [2.386, 8.171, 23.332], [4.297, 1.505, 20.797], [0.635, 0.255, 24.425], [7.743, 7.668, 19.041], [9.059, 4.602, 18.359], [5.434, 3.048, 16.49], [5.884, 9.599, 24.863], [2.716, 0.304, 20.528], [9.385, 4.351, 24.856], [9.439, 2.721, 17.673], [5.4, 5.047, 16.305], [6.001, 2.853, 21.17], [7.587, 1.268, 20.51], [5.886, 1.539, 24.796], [7.635, 4.039, 23.039], [5.882, 6.79, 24.804], [10.327, 8.45, 12.528], [4.09, 7.3, 13.012], [9.274, 6.159, 17.163], [8.397, 0.434, 14.692], [7.441, 1.453, 16.188], [0.935, 2.865, 16.007], [6.974, 4.876, 17.715], [7.884, 7.375, 16.397], [8.669, 0.619, 18.61], [2.486, 4.026, 18.742], [2.578, 9.813, 17.49], [8.978, 6.882, 13.339], [1.173, 4.629, 17.354], [1.59, 0.618, 14.999], [4.165, 2.895, 19.317], [9.509, 2.203, 14.391], [4.181, 5.335, 14.724], [2.195, 5.621, 12.689], [6.721, 2.236, 18.657], [7.861, 4.796, 20.017], [9.423, 3.596, 14.315], [3.2, 3.298, 10.152], [9.923, 9.235, 14.49], [1.752, 8.462, 13.676], [1.818, 3.328, 14.489], [9.34, 1.328, 17.657], [2.592, 5.679, 20.2], [10.452, 5.107, 19.722], [1.249, 9.5, 15.757]]}, "structure_after_r2SCAN": {"cell_angstrom": [10.5, 10.5, 30.0], "elements": "Si Si O O O Si O Si Si O O Si O O Si O O O O O O Si O O Si Si Si Si O O O Si O O O O Si O Si O O O O O Si O O O Si O O Si O Si O O Si O O O Si O Si O O O O O Si O Si O Hf O Hf O O O O O O O O O Hf Hf Hf Hf O O O O O O O Hf Hf Hf O O O O O Hf Hf O O O O Hf O Hf O O O Hf O Hf Hf O Hf O O Hf O O O O Hf Hf Hf O Hf O O O O O Hf O Hf O O O U O O U O U O U O U O O O O O O O O O O B O O O O B O O U", "tags": "11010011101110000100101101000010011000100000001101111100010111110011101111111111112121212122211211222122222122221212212212121221212111212111122211111111111111111111111111111", "positions_angstrom": [[8.972, 5.608, 12.322], [5.641, 7.468, 9.418], [6.332, 1.3, 5.137], [5.908, 3.518, 10.389], [5.314, 8.679, 8.344], [4.929, 1.329, 5.991], [4.366, 1.842, 11.801], [7.506, 3.826, 10.407], [3.389, 8.724, 13.426], [9.841, 3.925, 6.864], [8.275, 2.548, 11.068], [8.03, 1.141, 11.803], [0.985, 3.634, 11.347], [1.359, 10.039, 5.384], [8.41, 9.022, 7.331], [3.289, 8.158, 5.564], [5.456, 6.79, 6.36], [7.831, 5.217, 11.221], [3.045, 9.826, 7.577], [9.927, 9.384, 6.902], [4.447, 6.517, 9.94], [8.284, 3.799, 7.326], [1.982, 1.174, 10.747], [3.735, 9.125, 15.0], [10.483, 0.13, 6.029], [6.243, 1.862, 17.016], [7.74, 1.018, 5.911], [6.879, 6.454, 7.055], [4.402, 2.863, 6.071], [0.426, 1.409, 6.899], [8.921, 9.058, 16.953], [3.821, 6.833, 6.343], [3.861, 0.31, 5.3], [4.405, 4.589, 12.169], [9.995, 4.307, 15.305], [8.003, 7.577, 6.726], [0.567, 2.962, 7.29], [3.082, 6.84, 7.821], [1.637, 2.69, 10.196], [7.867, 2.301, 6.898], [8.279, 9.181, 8.923], [9.19, 0.723, 5.158], [6.716, 6.516, 8.674], [3.444, 5.372, 5.717], [4.472, 10.071, 8.35], [1.948, 3.514, 6.716], [8.402, 10.099, 20.608], [4.181, 10.502, 9.873], [2.856, 9.693, 5.946], [9.028, 4.221, 13.135], [9.301, 0.278, 12.409], [3.337, 5.782, 9.008], [7.25, 0.166, 10.779], [3.72, 5.73, 13.13], [8.104, 3.951, 8.918], [0.556, 2.949, 8.908], [3.469, 4.04, 6.666], [7.352, 9.465, 14.792], [7.447, 10.14, 6.693], [10.238, 0.881, 16.605], [4.484, 3.328, 11.145], [3.531, 9.938, 12.353], [1.308, 5.224, 11.342], [10.367, 5.974, 11.478], [3.98, 4.497, 8.171], [5.157, 0.792, 7.524], [2.002, 5.641, 9.922], [7.212, 1.338, 13.202], [3.484, 0.594, 11.21], [7.414, 4.981, 6.63], [7.615, 9.154, 10.379], [8.726, 8.437, 11.268], [7.49, 6.823, 20.521], [7.057, 6.114, 15.231], [2.154, 9.416, 19.294], [1.218, 2.57, 18.716], [5.823, 0.446, 20.277], [4.002, 8.407, 18.802], [0.62, 8.052, 18.996], [5.806, 7.791, 16.704], [4.417, 5.162, 17.859], [9.454, 2.458, 20.884], [2.436, 9.729, 24.647], [5.947, 8.111, 21.03], [2.434, 3.045, 23.122], [4.51, 9.274, 16.95], [5.934, 8.294, 23.127], [9.278, 9.234, 19.123], [4.184, 6.89, 22.641], [0.918, 8.733, 11.046], [9.436, 9.725, 24.652], [7.684, 9.412, 22.834], [2.434, 1.669, 24.594], [5.36, 0.504, 17.136], [5.594, 5.764, 20.322], [4.186, 0.38, 24.219], [0.74, 6.727, 20.485], [6.02, 4.216, 19.158], [2.435, 6.919, 24.597], [0.685, 9.412, 22.831], [0.688, 6.891, 22.64], [1.19, 7.931, 16.29], [0.684, 4.162, 22.829], [5.935, 3.046, 23.122], [7.686, 0.378, 24.22], [2.432, 4.477, 24.648], [7.683, 6.892, 22.641], [2.39, 2.977, 20.999], [4.184, 1.641, 22.638], [7.685, 5.629, 24.22], [0.687, 1.64, 22.636], [9.435, 3.045, 23.121], [9.412, 7.68, 20.921], [5.936, 4.474, 24.651], [0.433, 10.468, 19.588], [4.184, 5.629, 24.222], [7.686, 1.641, 22.637], [4.235, 7.204, 20.452], [0.686, 5.628, 24.219], [9.435, 6.916, 24.594], [0.797, 1.729, 20.505], [4.185, 4.163, 22.834], [2.835, 2.934, 16.84], [9.435, 8.295, 23.126], [2.407, 8.16, 20.983], [4.188, 9.415, 22.83], [9.435, 1.665, 24.59], [6.305, 8.244, 10.645], [2.436, 8.295, 23.124], [4.362, 1.614, 20.603], [0.686, 0.38, 24.218], [7.833, 7.711, 18.779], [9.144, 4.769, 18.15], [5.573, 3.1, 16.219], [5.934, 9.723, 24.656], [2.746, 0.451, 20.382], [9.436, 4.475, 24.649], [9.462, 2.876, 17.54], [5.462, 5.066, 16.125], [6.05, 2.968, 20.973], [7.637, 1.363, 20.338], [5.936, 1.663, 24.589], [7.686, 4.163, 22.832], [5.932, 6.914, 24.597], [10.349, 8.471, 12.461], [4.083, 7.342, 12.933], [9.322, 6.329, 16.904], [8.496, 0.473, 14.611], [7.54, 1.438, 16.114], [1.03, 2.922, 15.955], [7.064, 4.976, 17.52], [7.865, 7.531, 16.303], [8.754, 0.778, 18.501], [2.566, 4.118, 18.624], [2.595, 10.01, 17.379], [8.995, 6.909, 13.295], [1.198, 4.719, 17.266], [1.616, 0.696, 14.874], [4.248, 2.995, 19.116], [9.603, 2.253, 14.34], [4.142, 5.396, 14.645], [2.151, 5.69, 12.64], [6.777, 2.362, 18.482], [7.939, 4.937, 19.819], [9.495, 3.647, 14.251], [3.188, 3.296, 10.121], [9.948, 9.241, 14.384], [1.762, 8.513, 13.597], [1.821, 3.342, 14.385], [9.425, 1.489, 17.567], [2.644, 5.808, 19.98], [10.529, 5.185, 19.56], [1.299, 9.58, 15.665]]}, "run_times": ["melt and quench of 2 cells with the learned potential PET-MAD, 64 runs (173 atoms): 2,401 to 6,276 s each on 4 vCPUs (AMD EPYC, Intel Xeon).", "r²SCAN relaxation, 126 runs (173 atoms): 574 to 7,458 s each on 16 vCPUs (AMD EPYC, Intel Xeon).", "HSE06 single point, 4 runs (173 atoms): 693 to 2,666 s each on 16 vCPUs (AMD EPYC, Intel Xeon)."]}